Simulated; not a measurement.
{"property": "binding energies and charge levels of a defect pair", "host": "4H-SiC", "formula": "SiC", "space_group": "P6_3mc", "defect": "C on a site of Si next to Si on a site of C", "symbol": "C_Si–Si_C", "method": "The defects' values and the gaps are calculated by DFT, and not measured. The main ones are the hybrid HSE06's, with r²SCAN's beside them where those were obtained. The program is the DFT code, a plane-wave PAW code, at 420 eV, with one mean-value k-point in each supercell. In every functional the cell is held at r²SCAN's lattice, and the host's sites and the distances between them are r²SCAN's. At each charge r²SCAN relaxed many starts in the small cell (sites, bonds made or broken, spins and random moves), and the best of those in the main cell. HSE06 then relaxed the best few at the charges that might be stable, with further starts where a carrier might settle on one atom. In the main cell the lowest states' energies add r²SCAN's change from that k-point to a 2×2×2 mesh. Charged cells have Kumagai and Oba's correction (Phys. Rev. B 89, 195205), by our own code, with the static permittivity. Band edges are the perfect crystal's in the same functional, a hybrid's from a coarse mesh plus r²SCAN's change to a fine one, and they aren't shifted to the measured gap. As a check of the size, r²SCAN's lowest structures were relaxed again in the large cell. There is no spin–orbit coupling, dispersion term or vibrational energy. Each run's spin is collinear and fixed. Open shells with no net spin were tried only on dangling bonds in a covalent crystal, or where some moments had turned over by themselves. Holes on separate anions were mostly tried only with parallel spins, so their net spin is undecided.", "known_error": "Against 60 measured levels of pairs, most of them in Si and none a deep one in an oxide, this method's HSE06 missed by 0.09 eV on average and by at most 0.42, so close levels or spins may be in the wrong order, and 14 of the 60 came out metastable or at or beyond a band's edge. Against 18 measured binding energies HSE06 missed by 0.21 eV on average and by at most 0.74, nearly always binding too strongly. Other functionals' values weren't checked against measurements. Levels in wide-gap oxides and nitrides are probably less sure, since they move with the share of exact exchange. The large cell moved about 95% of r²SCAN's levels and bindings by 0.09 eV or less, though it tends to move a layered host's further. Searching 61 defects again, with three times the random moves, found a lower state in HSE06 for 5 of them, by 0.2 to 0.5 eV, and at 7 of 183 stable charges.", "definitions": "The two parts are nearest neighbours of their kinds of site, and an interstitial lies beside its partner or on an atom beside it. A binding energy is the separate parts' energy less the pair's, so it's positive where they attract. At a fixed charge the parts share it in the cheapest way that their counted states allow, which may leave a hole (h⁺) or an electron (e⁻) to the crystal. At a given Fermi level each has its own stable charge, and electrons come and go at that level. A neutral defect is the lowest of its neutral state and its charged ones with their carriers given to the crystal, at the band's edge or self-trapped. Each charge has the lowest sites, shape and spin that were found for it, so a level may join states on unlike sites. Levels are thermodynamic. Stable charges, structures and unlabelled values are HSE06's. A level at or just beyond an edge is of a localised state, and may lie inside the real gap, above all where HSE06's is too narrow. Another functional's values are for the same charges, from its own valence band, and may lie outside its own gap. They're left out where no such state was obtained in it, or its lowest isn't counted. A state isn't counted if a carrier has over 30% of its weight spread on the far half of the atoms, so shallow, hydrogen-like levels are missing, and such a donor or acceptor shows as charged across the gap. Nor is one in which the host breaks down at an extreme charge, by joining its anions with more holes than the parts bring or by further atoms leaving their sites, though most that have a milder charge's shape do count, as do most pairs with v_O at +2. Such states weren't searched in full. A state's energy is its cell's less the perfect cell's, with its electrons exchanged at the valence band's top and no reservoir for its atoms. Its nearest atoms are in Å from its middle. An atom's moment is the spin in its share of the cell, which can be a neighbour's dangling bond's. A small v is a vacancy.", "notes_with_values_in_HSE06_unless_they_name_another_method": [], "band_gap_eV": {"HSE06": 3.14, "r2SCAN": 2.6}, "binding_energies": {"at_fixed_charge": [{"reaction": "C_Si(0) + Si_C(+1) → C_Si–Si_C(+1)", "binding_eV": {"HSE06": 2.37, "r2SCAN": 2.36, "r2SCAN_in_the_large_cell": 2.27}}, {"reaction": "C_Si(0) + Si_C(0) → C_Si–Si_C(0)", "binding_eV": {"HSE06": 2.3, "r2SCAN": 2.31, "r2SCAN_in_the_large_cell": 2.24}}], "by_fermi_level_in_HSE06": [{"fermi_level": "the valence band's top", "reaction": "C_Si(0) + Si_C(+1) → C_Si–Si_C(+1)", "binding_eV": {"HSE06": 2.37}}, {"fermi_level": "mid-gap", "reaction": "C_Si(0) + Si_C(0) → C_Si–Si_C(0)", "binding_eV": {"HSE06": 2.3}}, {"fermi_level": "the conduction band's bottom", "reaction": "C_Si(0) + Si_C(0) → C_Si–Si_C(0)", "binding_eV": {"HSE06": 2.3}}], "between_neutral_defects_in_HSE06": {"binding_eV": {"HSE06": 2.3}, "with_their_carriers_in_the_crystal": []}, "further_apart_in_r2SCAN": {"charge": 0, "about": "Some pairings beyond nearest neighbours, on the nearest pair's kinds of site, each relaxed once at its spin, with no search. A negative energy means that it's bound more strongly.", "pairings": [{"sites_apart_Å": 3.61, "energy_above_the_nearest_pair_eV": {"r2SCAN": 2.45}}]}}, "stable_charges_in_HSE06": [1, 0], "charge_transition_levels": [{"transition": "(+1/0)", "above_valence_band_eV": {"HSE06": 0.36, "r2SCAN": 0.11, "r2SCAN_in_the_large_cell": 0.11}, "below_conduction_band_in_HSE06_eV": 2.78}], "parts_alone": {"C_Si": {"stable_charges_in_HSE06": [0], "charge_transition_levels": []}, "Si_C": {"stable_charges_in_HSE06": [1, 0], "charge_transition_levels": [{"transition": "(+1/0)", "above_valence_band_eV": {"HSE06": 0.3, "r2SCAN": 0.05, "r2SCAN_in_the_large_cell": 0.07}, "below_conduction_band_in_HSE06_eV": 2.84}]}}, "states": [{"method": "HSE06, with r²SCAN's change to the finer mesh in its energy", "charge": 4, "stable_for_fermi_levels_eV": null, "net_spin_μB": 0, "structure": "One C lies 0.67 Å from a 4-fold site of Si, with 2 C at 1.46 to 1.48 Å and 1 Si at 1.79 Å. One Si lies between the sites, with 3 C at 1.79 to 2.26 Å and 3 Si at 2.46 to 2.61 Å. A 4-fold site of C is empty, 2.26 Å from the C and 1.31 Å from the Si. Those two atoms are 1.79 Å apart.", "energy_eV": {"HSE06": 6.292}, "of_which_Kumagai_Oba_correction_eV": 2.514}, {"method": "HSE06, with r²SCAN's change to the finer mesh in its energy", "charge": 3, "stable_for_fermi_levels_eV": null, "net_spin_μB": 1, "structure": "One C lies 0.65 Å from a 4-fold site of Si, with 2 C at 1.47 to 1.48 Å and 1 Si at 1.79 Å. One Si lies between the sites, with 2 C at 1.79 to 1.93 Å and 2 Si at 2.35 to 2.37 Å. A 4-fold site of C is empty, 2.23 Å from the C and 1.08 Å from the Si. Those two atoms are 1.79 Å apart. Its largest moments, in μB, are 0.28 on Si, 0.12 on Si and 0.12 on Si.", "energy_eV": {"HSE06": 5.861}, "of_which_Kumagai_Oba_correction_eV": 1.446}, {"method": "HSE06, with r²SCAN's change to the finer mesh in its energy", "charge": 2, "stable_for_fermi_levels_eV": null, "net_spin_μB": 0, "structure": "One Si lies 0.47 Å from a 4-fold site of C, with 1 C at 1.81 Å and 3 Si at 2.23 to 2.55 Å. One C lies 0.34 Å from a 4-fold site of Si, with 3 C at 1.59 to 1.73 Å and 1 Si at 1.81 Å. Those two atoms are 1.81 Å apart.", "energy_eV": {"HSE06": 5.517}, "of_which_Kumagai_Oba_correction_eV": 0.614}, {"method": "HSE06, with r²SCAN's change to the finer mesh in its energy", "charge": 1, "stable_for_fermi_levels_eV": [0.0, 0.36], "net_spin_μB": 1, "structure": "One Si lies 0.32 Å from a 4-fold site of C, with 1 C at 1.83 Å and 3 Si at 2.22 to 2.27 Å. One C lies on a 4-fold site of Si, with 3 C at 1.64 to 1.65 Å and 1 Si at 1.83 Å. Those two atoms are 1.83 Å apart. Its largest moments, in μB, are 0.27 on Si and 0.11 on Si.", "energy_eV": {"HSE06": 5.395}, "of_which_Kumagai_Oba_correction_eV": 0.153, "nearest_atoms": ["Si 0.74 0.42 -0.33", "C -0.74 -0.42 0.33", "C -0.59 -0.34 1.96", "C -1.97 0.46 -0.32", "C -0.59 -1.93 -0.32", "Si 0.98 0.57 -2.53", "Si 2.74 -0.38 0.34", "Si 1.04 2.58 0.34"], "next_state_found": {"method": "HSE06, with r²SCAN's change to the finer mesh in its energy", "higher_by_eV": {"HSE06": 0.06}, "net_spin_μB": 1, "structure": "One Si lies 0.33 Å from a 4-fold site of C, with 1 C at 1.84 Å and 3 Si at 2.20 to 2.28 Å. One C lies on a 4-fold site of Si, with 3 C at 1.65 to 1.66 Å and 1 Si at 1.84 Å. Those two atoms are 1.84 Å apart. Its largest moments, in μB, are 0.27 on Si, 0.11 on Si and 0.10 on Si."}}, {"method": "HSE06, with r²SCAN's change to the finer mesh in its energy", "charge": 0, "stable_for_fermi_levels_eV": [0.36, 3.14], "net_spin_μB": 0, "structure": "One C lies on a 4-fold site of Si, with 3 C at 1.64 to 1.65 Å and 1 Si at 1.85 Å. One Si lies on a 4-fold site of C, with 1 C at 1.85 Å and 3 Si at 2.20 to 2.21 Å. Those two atoms are 1.85 Å apart.", "energy_eV": {"HSE06": 5.758}, "of_which_Kumagai_Oba_correction_eV": 0, "nearest_atoms": ["C 0.00 0.87 0.31", "Si 0.00 -0.87 -0.31", "C -1.38 1.49 -0.32", "C 1.38 1.50 -0.32", "C 0.00 0.69 1.95", "Si 1.71 -2.11 0.30", "Si -1.71 -2.11 0.30", "Si 0.00 -1.13 -2.50"], "next_state_found": {"method": "HSE06, with r²SCAN's change to the finer mesh in its energy", "higher_by_eV": {"HSE06": 0.09}, "net_spin_μB": 0, "structure": "One C lies on a 4-fold site of Si, with 3 C at 1.64 Å and 1 Si at 1.85 Å. One Si lies on a 4-fold site of C, with 1 C at 1.85 Å and 3 Si at 2.19 Å. Those two atoms are 1.85 Å apart."}}, {"method": "HSE06, with r²SCAN's change to the finer mesh in its energy", "charge": -1, "stable_for_fermi_levels_eV": null, "net_spin_μB": 1, "structure": "One C lies 0.56 Å from a 4-fold site of Si, with 2 C at 1.54 Å and 1 Si at 1.79 Å. One Si lies 0.35 Å from a 4-fold site of C, with 1 C at 1.79 Å and 3 Si at 2.19 to 2.21 Å. Those two atoms are 1.79 Å apart. Its largest moments, in μB, are 0.49 on C and 0.10 on C.", "energy_eV": {"HSE06": 9.742}, "of_which_Kumagai_Oba_correction_eV": 0.168}, {"method": "HSE06", "charge": -2, "stable_for_fermi_levels_eV": null, "net_spin_μB": 0, "structure": "One C lies 0.91 Å from a 4-fold site of Si, with 2 C at 1.58 Å and 1 Si at 1.79 Å. One Si lies 0.41 Å from a 4-fold site of C, with 1 C at 1.79 Å and 3 Si at 2.19 to 2.22 Å. Those two atoms are 1.79 Å apart.", "energy_eV": {"HSE06": 12.972}, "of_which_Kumagai_Oba_correction_eV": 0.66}], "search": {"charges_tried": [-2, -1, 0, 1, 2, 3, 4], "r2SCAN_relaxations_in_the_small_cell": 371, "r2SCAN_relaxations_in_the_main_cell": 44, "HSE06_relaxations": 22}, "host_crystal": {"lattice": "relaxed in r²SCAN", "primitive_cell_Å": ["3.0775 0.0000 0.0000", "-1.5388 2.6652 0.0000", "0.0000 0.0000 10.0765"], "atoms_Å": ["Si 0.0000 0.0000 10.0762", "Si 0.0000 0.0000 5.0380", "Si 0.0000 1.7768 2.5194", "Si 1.5388 0.8884 7.5577", "C 0.0000 0.0000 1.8885", "C 0.0000 0.0000 6.9268", "C 0.0000 1.7768 4.4143", "C 1.5388 0.8884 9.4526"], "static_permittivity_in_r2SCAN_xx_yy_zz": [9.7, 9.7, 10.4], "supercells": {"small": {"atoms": 96, "nearest_image_Å": 10.7}, "main": {"atoms": 160, "nearest_image_Å": 12.3, "matrix": [[0, 4, 0], [2, -1, -1], [-5, -2, 0]], "k_point": [0.188, 0.145, 0.25]}, "large": {"atoms": 320, "nearest_image_Å": 15.9}}}, "run_times": ["search of many r²SCAN relaxations, four at a time, in the small cell, 9 runs (96 atoms): 616 to 929 s each on 16 vCPUs (AMD EPYC).", "r²SCAN relaxation, in the main cell, 46 runs: 23 to 113 s each on 8 vCPUs (AMD EPYC, Intel Xeon).", "HSE06 band edges, in the primitive cell (8 atoms): 8 s on 32 vCPUs (AMD EPYC).", "r²SCAN band edges, in the primitive cell, 2 runs (8 atoms): 6 to 10 s each on 32 vCPUs (AMD EPYC).", "HSE06 relaxation, in the main cell, 23 runs: 5 to 14 s each on one H100.", "r²SCAN single point, in the main cell on 2×2×2 k-points, 35 runs: 28 to 108 s each on 16 vCPUs (AMD EPYC).", "HSE06 relaxation, in the main cell, which ended unfinished: 22 s on one H100.", "r²SCAN single point, in the main cell, 13 runs: 20 to 44 s each on 8 vCPUs (AMD EPYC, Intel Xeon).", "r²SCAN relaxation, in the large cell: 31 s on 32 vCPUs (AMD EPYC).", "r²SCAN relaxation, in the large cell, 3 runs: 5 to 9 s each on one H100."]}